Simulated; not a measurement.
{"formula": "La2Rh3PtGe4", "space_group": "P-4m2", "property": "plasma frequency and Fermi velocity", "method": {"name": "r²SCAN", "program": "The DFT code and BoltzTraP2 26.3.1", "known_error": "In our tests on 28 metals, its plasma frequencies missed the measured ones by 13% in the median and were mostly too high, most of all in the magnets Fe and FeSn, at 1.7 and 2.6 times the measured."}, "notes": ["BoltzTraP2 interpolated the bands from 276 irreducible k-points. The sums over the Fermi surface are at 300 K, without spin–orbit coupling. The plasma frequency is Drude's, unscreened. All electrons are taken to have one mean free path λ, which isn't calculated. Correlations that make electrons heavier are left out."], "structure": {"cell": {"a": 4.279, "c": 10.245}, "sites": [["La", "2g", 0, 0.5, 0.2596], ["Rh", "1a", 0, 0, 0], ["Rh", "2g", 0, 0.5, 0.6253], ["Pt", "1b", 0.5, 0.5, 0], ["Ge", "1c", 0.5, 0.5, 0.5], ["Ge", "1d", 0, 0, 0.5], ["Ge", "2g", 0, 0.5, 0.8655]], "relaxed_in": "r²SCAN", "starting_structure": "a calculated one from the Alexandria database"}, "values": {"plasma_frequency_eV": 3.8, "rms_fermi_velocity_1e5_m_per_s": 4.51, "resistivity_times_mean_free_path_1e-16_ohm_m2": 16.1, "lowest_plasma_frequency_eV": 1.84, "highest_plasma_frequency_eV": 4.47, "resistivity_times_mean_free_path_along_best_axis_1e-16_ohm_m2": 11.7, "resistivity_times_mean_free_path_along_worst_axis_1e-16_ohm_m2": 64.7}, "ground_state": {"method": "r²SCAN", "program": "dft", "energy_above_hull_meV_per_atom": 52, "magnetic_order": "none"}, "notes_on_the_results": {"notes": ["The plasma frequency is 4.47 eV in the ab plane and 1.84 along c, with a root mean square of 3.80. On their own k-mesh, these sums have 0.51 states per eV and atom at the Fermi level.", "The resistivity times λ is 11.7 × 10⁻¹⁶ Ω m² in the ab plane and 64.7 along c, with a harmonic mean of 16.1."]}, "run_times": {"this_property": ["r²SCAN single point with band energies (10 atoms, 256 k-points, bands at 50 k-points): 33 s on 4 vCPUs (AMD EPYC).", "r²SCAN single point with band energies, 4 runs (10 atoms, 256 k-points): from 14 s (bands at 126 k-points) to 33 s (bands at 320 k-points) on 16 vCPUs (AMD EPYC), summing to 1.7 min.", "BoltzTraP2, band interpolation and Boltzmann transport, 3 runs (10 atoms, 9 bands): from 3 s (50 irreducible k-points) to 4 s (276 irreducible k-points) on 4 vCPUs (AMD EPYC), summing to 11 s.", "Together these used 30 vCPU-minutes."]}}